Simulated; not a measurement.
{"formula": "YCo2Rh2B4", "space_group": "P4_2mc", "property": "relaxed structure and formation energy", "method": {"name": "r²SCAN", "program": "dft", "known_error": "On magnetic metals in our tests, it missed measured formation enthalpies by 0.08 eV per atom and volumes by 2% on average. Its competing phases and elements may have used any of our builds. Put on one zero, their energies agreed within 0.13 meV per atom in nine of ten, but about one magnetic run in fifty ended in another state."}, "notes": ["A learned potential took the relaxation's first steps, and DFT finished it. No distortion of lower symmetry was looked for, except any that an order of spins or orbitals brings, so the crystal may be unstable against one.", "The hull is built from a list of measured and predicted phases of these elements, in the same method. Most of those were relaxed by a learned potential and then loosely by DFT, which in a few left the potential's cell as it was.", "In our tests the cohesive energies of 22 transition metals missed by 0.4 eV per atom on average, and a compound carries its elements' errors in proportion.", "A label such as B1 counts that element's sites, in the structure's order.", "Our list of phases has no other structure of this formula, so none was compared.", "The relaxed crystal is itself among the listed phases, one from the Materials Project.", "r²SCAN puts the magnetic metals Cr, Fe and Co too low in energy beside many of their compounds, so one that has been made can seem unstable, most of all where that element is among its competing phases. In our tests, the formation energies of CoSb, Co₂P, Zr₂Co, HfCo₂, FeGe, FeSi and Cr₃Si lay about 0.1 to 0.2 eV per atom above measured ones, but those of Pt's alloys with Cr or Fe (CrPt₃, FePt, FePt₃ and Fe₃Pt) lay about as far below.", "r²SCAN can give a metal moments that are too large, or that the real one lacks, and can choose the wrong order."], "caution": "Some of these results are doubtful; see the notes after them.", "structure": {"cell": {"a": 5.196, "c": 7.164}, "sites": [["Y", "2c", 0, 0.5, 0], ["Co", "4d", 0.2536, 0, 0.145], ["Rh", "4e", 0.2465, 0.5, 0.3674], ["B", "4d", 0.1642, 0, 0.851], ["B", "4e", 0.3162, 0.5, 0.6646]], "relaxed_in": "r²SCAN", "before_relaxation": {"source": "a calculated one from the Materials Project", "space_group": "P4_2mc", "cell": {"a": 5.219, "c": 7.24}, "sites": [["Y", "2c", 0, 0.5, 0], ["Co", "4d", 0.252, 0, 0.1492], ["Rh", "4e", 0.247, 0.5, 0.366], ["B", "4d", 0.1641, 0, 0.8517], ["B", "4e", 0.3165, 0.5, 0.6622]]}}, "values": {"formation_energy_eV_per_atom": -0.489, "energy_above_hull_meV_per_atom": 81, "cohesive_energy_eV_per_atom": 5.96, "band_gap_eV": 0.0, "states_at_fermi_level_per_eV_per_atom": 0.29, "unenhanced_sommerfeld_coefficient_mJ_per_K2_per_mol_of_atoms": 0.69, "density_g_per_cm3": 7.83, "volume_Å3_per_atom": 10.75, "magnetic_order": "antiferromagnetic", "kind_of_order_is_decided_in_this_method": true, "net_moment_μB_per_formula_unit": 0.0, "dimensions_of_bonding": 3, "is_polar": true, "nearest_neighbours_Å": {"B–B": 1.71, "Co–B": 2.09, "Rh–B": 2.16, "Y–Co": 2.85}, "neighbours": {"Y": "6 Co (2 at 2.85 and 4 at 3.09 Å), 12 B at 2.91 to 3.06 Å and 6 Rh (2 at 2.93 and 4 at 3.06 Å)", "Co": "5 B (2 at 2.09, 2 at 2.15 and 1 at 2.16 Å), 2 Co at 2.56 and 2.64 Å, 2 Rh at 2.69 Å and 3 Y (1 at 2.85 and 2 at 3.09 Å) [2 more Rh at 3.05 Å]", "Rh": "5 B (1 at 2.16, 2 at 2.17 and 2 at 2.18 Å), 2 Rh at 2.56 and 2.63 Å, 2 Co at 2.69 Å and 3 Y (1 at 2.93 and 2 at 3.06 Å) [2 more Co at 3.05 Å]", "B1": "1 B at 1.71 Å, 3 Co (2 at 2.15 and 1 at 2.16 Å), 2 Rh at 2.17 Å and 3 Y (2 at 2.94 and 1 at 3.06 Å)", "B2": "1 B at 1.91 Å, 2 Co at 2.09 Å, 3 Rh (1 at 2.16 and 2 at 2.18 Å) and 3 Y (1 at 2.91 and 2 at 3.01 Å)"}, "lowest_mixture_of_other_formulas": [{"formula": "Y2Rh5B4", "space_group": "Fmmm", "share_of_atoms": 0.489, "formation_energy_eV_per_atom": -0.789, "structure_is_by_analogy": true}, {"formula": "CoB", "space_group": "Pnma", "share_of_atoms": 0.356, "formation_energy_eV_per_atom": -0.287, "structure_is_from": "the Materials Project"}, {"formula": "YCoB4", "space_group": "Pbam", "share_of_atoms": 0.089, "formation_energy_eV_per_atom": -0.596, "structure_is_from": "the Materials Project"}, {"formula": "YCo4B4", "space_group": "P4_2/n", "share_of_atoms": 0.067, "formation_energy_eV_per_atom": -0.441, "structure_is_by_analogy": true}], "energy_above_that_mixture_meV_per_atom": 81}, "notes_on_the_results": {"notes": ["The states at the Fermi level are averaged over about 0.1 eV. Its bands overlap so little that this average may be what gives it most of them, so they and the Sommerfeld coefficient are only rough.", "The formation energy is relative to hcp Y (ferromagnetic in r²SCAN, unlike the real metal; the moments lower that metal by about 40 meV per Y atom), ferromagnetic fcc Co (lower in r²SCAN than its usual form), fcc Rh and α-rhombohedral B.", "In its magnetic order, a distortion shifts atoms by up to 0.03 Å, which is averaged out in the structure that is given.", "It has no gap, as the valence and conduction bands overlap, by at least 0.16 eV."]}, "run_times": {"relaxation_and_ground_state": ["The learned potential PET-OMat, first guess at the structure, which DFT may not use (18 atoms): 13 s on 4 vCPUs (AMD EPYC).", "r²SCAN single point, 2 runs (18 atoms): 35 s (256 k-points, light settings) and 51 s (64 k-points, spin-polarised) on 4 vCPUs (Intel Xeon).", "r²SCAN single point, 18 runs (spin-polarised): from 24 s (18 atoms, 256 k-points, light settings) to 2.3 min (36 atoms, 256 k-points) on 16 vCPUs, summing to 20 min.", "r²SCAN relaxation, 6 runs: from 22 s (18 atoms, 192 k-points, 6 steps) to 2.6 min (36 atoms, 100 k-points, spin-polarised, 5 steps) on 16 vCPUs (Intel Xeon), summing to 11 min.", "r²SCAN single point (36 atoms, 128 k-points, spin-polarised, light settings): 1.7 min on 16 vCPUs (Intel Xeon).", "r²SCAN single point with band energies, 2 runs (36 atoms, 256 k-points, spin-polarised): 2.1 min (bands at 20 k-points) and 6.2 min (bands at 97 k-points) on 16 vCPUs (Intel Xeon).", "Together these used 11 vCPU-hours."]}}